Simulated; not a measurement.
{"series": "Capture at the levels of P_N–v_Ga in wurtzite GaN", "what_changes": "the charge", "about": "These values are gathered from the members' own records, and the series may have further members that aren't given here. A pair of members is compared in the methods that have both. The methods disagree on it if two put it in opposite orders, each by more than any stated margin, and it's otherwise too close to tell if one is within that margin. Signs are counted likewise. A percentage is null where the mean size is within the margin. Agreement between methods doesn't show that they're right.", "quantities": [{"quantity": "the level above the valence band, in eV", "methods_and_checks": ["DFT, in supercells of 120 to 224 sites, with the screened hybrid HSE06, r²SCAN with 1/ε∞ of exact exchange (DD-r²SCAN), the middle-range hybrid HISS and plain r²SCAN. Each has its own band edges and its own curves, along the line between the two charges' minima. A small v is a vacancy. HSE06's levels passed their lab check, missing 55 measured ones, mostly in Si, Ge and GaN, by 0.13 eV on average (10% of the gap), while HISS's and r²SCAN's failed it. HSE06's differences within a host missed by 0.14 eV, nearly their own mean size, its only three in oxides were about 0.4 eV too shallow, and no gate oxide or silicon nitride was checked."], "members": [{"member": "(-1/-2)", "note": "Its own record has further notes. The search for starts, in HSE06 or r²SCAN, met a state well under its own lowest P_N–v_Ga(-1), at this charge or another, in which the host had rearranged further or another defect had formed. That state wasn't taken as a start.", "HSE06": 2.4, "DD-r²SCAN": 2.43, "HISS": 2.58, "r²SCAN": 1.77}, {"member": "(-2/-3)", "note": "Its own record has further notes. It's outside the gap in r²SCAN.", "HSE06": 2.87, "DD-r²SCAN": 3.09, "HISS": 3.18, "r²SCAN": 2.44}], "agreement": {"margin": 0.03, "all methods": {"on_each_member's_sign": {"agree": 2, "disagree": 0}, "on_each_pair's_order": {"agree": 1, "disagree": 0}}, "DD-r²SCAN against HSE06": {"on_each_member's_sign": {"agree": 2, "disagree": 0}, "on_each_pair's_order": {"agree": 1, "disagree": 0}, "mean_difference": 0.125, "mean_absolute_difference_as_percent_of_the_mean_size": 4.7, "mean_absolute_difference_in_changes_between_members_as_percent_of_their_mean_size": 40.4}, "HISS against HSE06": {"on_each_member's_sign": {"agree": 2, "disagree": 0}, "on_each_pair's_order": {"agree": 1, "disagree": 0}, "mean_difference": 0.245, "mean_absolute_difference_as_percent_of_the_mean_size": 9.3, "mean_absolute_difference_in_changes_between_members_as_percent_of_their_mean_size": 27.7}, "r²SCAN against HSE06": {"on_each_member's_sign": {"agree": 2, "disagree": 0}, "on_each_pair's_order": {"agree": 1, "disagree": 0}, "mean_difference": -0.53, "mean_absolute_difference_as_percent_of_the_mean_size": 20.1, "mean_absolute_difference_in_changes_between_members_as_percent_of_their_mean_size": 42.6}}}, {"quantity": "the mean of the two charges' relaxation energies, in eV", "methods_and_checks": ["DFT, in supercells of 120 to 224 sites, with the screened hybrid HSE06, r²SCAN with 1/ε∞ of exact exchange (DD-r²SCAN), the middle-range hybrid HISS and plain r²SCAN. Each has its own band edges and its own curves, along the line between the two charges' minima. A small v is a vacancy. These missed their lab check: 20 in HSE06, mostly in GaN, were too large by 0.17 eV on average (53% of their mean), as an offset and not a factor, though changes within a host were good to 28%."], "members": [{"member": "(-1/-2)", "note": "Its own record has further notes.", "HSE06": 0.97, "DD-r²SCAN": 1.02, "HISS": 1.27, "r²SCAN": 0.76}, {"member": "(-2/-3)", "note": "Its own record has further notes.", "HSE06": 0.48, "DD-r²SCAN": 0.5, "HISS": 0.56, "r²SCAN": 0.42}], "agreement": {"margin": 0.03, "all methods": {"on_each_member's_sign": {"agree": 2, "disagree": 0}, "on_each_pair's_order": {"agree": 1, "disagree": 0}}, "DD-r²SCAN against HSE06": {"on_each_member's_sign": {"agree": 2, "disagree": 0}, "on_each_pair's_order": {"agree": 1, "disagree": 0}, "mean_difference": 0.035, "mean_absolute_difference_as_percent_of_the_mean_size": 4.8, "mean_absolute_difference_in_changes_between_members_as_percent_of_their_mean_size": 6.1}, "HISS against HSE06": {"on_each_member's_sign": {"agree": 2, "disagree": 0}, "on_each_pair's_order": {"agree": 1, "disagree": 0}, "mean_difference": 0.19, "mean_absolute_difference_as_percent_of_the_mean_size": 26.2, "mean_absolute_difference_in_changes_between_members_as_percent_of_their_mean_size": 44.9}, "r²SCAN against HSE06": {"on_each_member's_sign": {"agree": 2, "disagree": 0}, "on_each_pair's_order": {"agree": 1, "disagree": 0}, "mean_difference": -0.135, "mean_absolute_difference_as_percent_of_the_mean_size": 18.6, "mean_absolute_difference_in_changes_between_members_as_percent_of_their_mean_size": 30.6}}}, {"quantity": "the classical barrier to capturing an electron, in eV, where the level is in the gap and the curves give one under 2.5", "methods_and_checks": ["DFT, in supercells of 120 to 224 sites, with the screened hybrid HSE06, r²SCAN with 1/ε∞ of exact exchange (DD-r²SCAN), the middle-range hybrid HISS and plain r²SCAN. Each has its own band edges and its own curves, along the line between the two charges' minima. A small v is a vacancy. These missed their lab check: half of 16 in HSE06 were 0.12 to 2.3 eV where the measured activation energy is under 0.09, so a high one doesn't show that the real capture is slow."], "members": [{"member": "(-1/-2)", "note": "Its own record has further notes.", "HSE06": 0.05, "DD-r²SCAN": 0.0, "HISS": 0.0, "r²SCAN": 0.04}, {"member": "(-2/-3)", "note": "Its own record has further notes.", "HSE06": 0.01, "DD-r²SCAN": 0.0, "HISS": 0.04}], "agreement": {"margin": 0.03, "all methods": {"on_each_member's_sign": {"agree": 0, "disagree": 0, "too_close_to_tell": 2}, "on_each_pair's_order": {"agree": 0, "disagree": 1}}, "DD-r²SCAN against HSE06": {"on_each_member's_sign": {"agree": 0, "disagree": 0, "too_close_to_tell": 2}, "on_each_pair's_order": {"agree": 0, "disagree": 0, "too_close_to_tell": 1}, "mean_difference": -0.03, "mean_absolute_difference_as_percent_of_the_mean_size": 100.0, "mean_absolute_difference_in_changes_between_members_as_percent_of_their_mean_size": 100.0}, "HISS against HSE06": {"on_each_member's_sign": {"agree": 0, "disagree": 0, "too_close_to_tell": 2}, "on_each_pair's_order": {"agree": 0, "disagree": 1}, "mean_difference": -0.01, "mean_absolute_difference_as_percent_of_the_mean_size": 133.3, "mean_absolute_difference_in_changes_between_members_as_percent_of_their_mean_size": 200.0}}}]}